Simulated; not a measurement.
{"formula": "LiTlCoF6", "space_group": "P4_2nm", "property": "effective masses", "method": {"name": "r²SCAN+U without spin–orbit coupling or phonons, as the bare bands' conductivity masses, averaged over each edge's carriers at 300 K", "program": "The DFT code and BoltzTraP2 26.3.1"}, "notes": ["A carrier's mass is the harmonic mean over directions.", "The distance to the next band is the least at one k-point, among the states within 0.1 eV of the edge.", "The masses are averaged over magnetic domains.", "The moments are held in their order, which a real crystal may have lost at 300 K. Another order, even of nearly the same energy, can halve or double a heavy mass.", "Values are capped at 50 mₑ. A heavier mass is only rough, and the interpolation's noise can make it far too light.", "These masses can depend strongly on the U, and with the same U two codes differed by a quarter in one of our tests. Real carriers in such a crystal may hop as small polarons, which are left out.", "The remaining notes are on the crystal's structure and ground state.", "In our tests on five chlorides and bromides, the gap in r²SCAN with a U was up to 1.5 eV too narrow. We have tested no fluoride, whose gap may be several eV too narrow.", "r²SCAN+U can choose the wrong magnetic order, or give one to a crystal that really has none."], "caution": "Some of these results are doubtful; see the notes after them.", "values": {"electron_mass_mₑ": 0.67, "electron_masses_by_direction_mₑ": {"in the ab plane": 0.69, "along c": 0.65}, "electron_density_of_states_mass_mₑ": 0.66, "effective_density_of_conduction_states_at_300_K_per_cm3": 1.3e+19, "distance_to_the_next_conduction_band_of_its_spin_eV": 0.86, "hole_mass_mₑ": "over 50", "hole_masses_by_direction_mₑ": {"in the ab plane": "over 50", "along c": "over 50"}, "hole_density_of_states_mass_mₑ": 29, "effective_density_of_valence_states_at_300_K_per_cm3": 3.8e+21, "distance_to_the_next_valence_band_of_its_spin_eV": 0.0}, "structure": {"cell": {"a": 4.819, "c": 9.719}, "sites": [["Li", "2a", 0, 0, 0], ["Tl", "2a", 0, 0, 0.3342], ["Co", "2a", 0, 0, 0.6676], ["F", "4c", 0.1829, 0.1829, 0.8346], ["F", "4c", 0.1993, 0.1993, 0.5098], ["F", "4c", 0.203, 0.203, 0.1609]], "relaxed_in": "r²SCAN+U (U = 2.3 eV on Co)", "starting_structure": "a calculated one from the Alexandria database"}, "ground_state": {"method": "r²SCAN+U", "program": "dft", "energy_above_hull_meV_per_atom": 25, "magnetic_order": "antiferromagnetic", "kind_of_order_is_decided_in_this_method": false}, "notes_on_the_results": {"notes": ["Holes: 75 mₑ in the ab plane and 700 along c, with a harmonic mean of 110. Their density-of-states mass, with all bands and valleys, is 28.5 mₑ. Two bands of one spin meet at the edge, to within 5 meV.", "The magnetic cell is twice as large as the crystal's primitive cell. That folds the bands, so the next band can be the same one, brought from another wavevector.", "The remaining notes are on the crystal's structure and ground state.", "The magnetic order is undecided, since the lowest states are too close to rank with confidence.", "The gap depends on the order: in r²SCAN+U and on the same k-points, another state, with a net moment of 3.0 μB per formula unit, has a gap that is 0.08 eV narrower."], "on_the_method": {"known_error": "We have no test on magnets or on bands as narrow as its holes', whose masses depend strongly on the functional and the U, and whose real carriers often hop as small polarons."}}, "run_times": {"this_property": ["r²SCAN+U single point with band energies, 5 runs (36 atoms, 96 k-points, spin-polarised): from 56 s (bands at 38 k-points) to 7.0 min (bands at 320 k-points) on 16 vCPUs, summing to 18 min.", "BoltzTraP2, band interpolation and Boltzmann transport (36 atoms, 10 bands, 308 irreducible k-points): 4 s on 4 vCPUs (Intel Xeon).", "Together these used 4.9 vCPU-hours."]}}